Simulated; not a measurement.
{"material": "amorphous Sn₅₇Ga₂₀In₁₇Zn₆ oxide", "family": "amorphous oxide semiconductors", "design": {"base": "Sn", "second": "Zn", "second_percent": 6, "third": "Ga", "third_percent": 20, "fourth": "In", "fourth_percent": 17}, "nominal_atomic_percent": {"Ga": 7.26, "In": 6.17, "O": 63.7, "Sn": 20.69, "Zn": 2.18}, "method": "One cell of this glass, which learned potentials quenched from the melt and DFT then relaxed. One cell's values scatter about the glass's. Springs kept the hot anions from pairing. So fast a quench leaves more disorder than a real glass has, and the composition may really crystallise or unmix. VASP then calculated the cells in r²SCAN+rVV10 at one k-point, without spin. A cell counts as relaxed if no force is over 0.15 eV/Å. A learned potential proposes how the ions follow a strain or a field, and directions in which it slides are pinned. That can leave one cell's modulus a fifth too high. The moduli are Voigt's averages, an upper bound. Neighbours are counted within 1.32 times the cation's usual distance to its three nearest anions, and their means are over the cations. The mean bond length averages each kind of bond's median. The formation energy is from the elements' crystals and molecules, whose runs had their own cutoff and k-meshes, with no correction. The electrons' responses are plain r²SCAN's. ε∞ is from our DFT code, by perturbation theory on a 3×3×3 mesh, with the cells as VASP had relaxed them. The ions' part of κ is VASP's, with Born charges from a finite field at one k-point. The spectrum is VASP's, of independent electrons on a 3×3×3 mesh, with the empty bands raised by HSE06's shift. Tauc's line is fitted where α is 30,000 to 200,000 per cm, and no gap is given where it ends well below the cells' lowest transitions. The index is at 633 nm, from our DFT code's ε∞, with that spectrum's dispersion.", "check_against_measurements": {"summary": "Against measurements on dense films and bulk glasses of oxides and oxynitrides, this method's mean error, and its root-mean-square error in a change, were: density 1% low and 5% (45 cases); Young's modulus 18% low and 21% (29 cases); index 1% high and 3% (34 cases); dielectric constant κ 3% low and 37% (76 cases); Tauc gap 13% low and 23% (31 cases, and 1 with no value). Over amorphous materials of all sorts, they were 1% high and 2% for 50 bond lengths, and 1% high and 13% for 53 coordination numbers. No formation energy or thermal conductivity was compared. Those cases had ε∞ from VASP's finite field at one k-point, so the index and κ with our DFT code's ε∞ haven't been compared with measurements.", "properties": {"density": {"bar": "met", "least_change_taken_as_resolved": "12%"}, "Young's modulus": {"bar": "missed, with an error in a change of 21% (23% among films), against a bar of 11% and 64% for predicting no change", "least_change_taken_as_resolved": "26%"}, "refractive index": {"bar": "missed, with an error in a change of 4.1% among films, against a bar of 3.5% and 19% for predicting no change", "least_change_taken_as_resolved": "7%"}, "dielectric constant κ": {"bar": "missed, with an error in a change of 37% (45% among films), against a bar of 15% and 90% for predicting no change", "least_change_taken_as_resolved": "57%"}, "mean bond length": {"bar": "missed, with an error in a change of 2.7% among films, against a bar of 2% and 22% for predicting no change", "least_change_taken_as_resolved": "4%"}, "mean coordination number": {"bar": "missed, with an error in a change of 13% (15% among films), against a bar of 10% and 69% for predicting no change", "least_change_taken_as_resolved": "17%"}}}, "atoms_in_the_cell": {"Ga": 7, "In": 7, "O": 65, "Sn": 21, "Zn": 2}, "density_g_per_cm3": 6.37, "youngs_modulus_gpa": 131.517, "mean_coordination": 5.514, "mean_bond_length_angstrom": 2.054, "formation_energy_ev_per_atom": -1.782, "static_dielectric_constant": 14.164, "refractive_index": 2.11, "bulk_modulus_gpa": 111.738, "shear_modulus_gpa": 50.435, "electronic_dielectric_constant": 4.232, "hse06_gap_between_levels_at_gamma_ev": 2.375, "failures": [], "structure_from_the_learned_potential": {"cubic_cell_side_angstrom": 10.906, "positions_angstrom": {"Ga": [[4.264, 4.9, 1.998], [8.882, 2.513, 8.226], [1.837, 10.507, 10.627], [7.874, 4.289, 10.808], [6.376, 10.188, 2.764], [6.033, 1.5, 9.762], [10.233, 6.432, 0.582]], "In": [[5.932, 7.513, 5.323], [2.203, 4.364, 0.172], [0.705, 0.534, 3.469], [10.489, 5.183, 8.046], [2.713, 2.431, 8.426], [10.825, 1.623, 10.873], [3.611, 10.615, 5.968]], "O": [[5.299, 8.698, 2.05], [3.719, 3.39, 1.094], [8.326, 0.333, 5.77], [2.919, 4.344, 9.188], [9.381, 2.896, 6.404], [4.744, 0.166, 2.91], [2.747, 5.928, 6.301], [3.199, 9.362, 10.325], [3.168, 6.956, 9.021], [10.148, 7.709, 5.132], [4.088, 6.151, 0.549], [4.787, 2.087, 8.62], [5.396, 7.141, 7.499], [10.079, 9.596, 7.104], [7.545, 6.364, 4.428], [2.459, 10.651, 4.132], [5.149, 5.579, 5.045], [0.752, 9.82, 9.189], [0.813, 0.09, 1.246], [7.339, 1.2, 3.32], [5.9, 4.659, 7.968], [10.07, 1.236, 8.876], [7.578, 10.52, 1.213], [5.581, 1.242, 0.623], [0.289, 0.927, 5.752], [5.675, 8.311, 10.054], [10.035, 10.116, 3.503], [9.235, 4.976, 1.01], [9.46, 9.479, 10.647], [5.789, 5.914, 2.411], [7.244, 1.869, 7.68], [7.273, 8.948, 6.225], [1.241, 6.164, 0.726], [3.827, 3.655, 6.669], [9.095, 4.08, 9.172], [10.417, 2.308, 3.845], [8.665, 4.077, 3.861], [5.366, 1.009, 5.972], [2.012, 3.135, 4.598], [10.779, 5.48, 3.302], [6.81, 3.307, 5.314], [1.855, 1.382, 10.048], [0.054, 5.069, 5.911], [4.625, 9.013, 4.78], [2.37, 0.707, 7.365], [2.827, 5.532, 3.089], [7.548, 2.483, 10.306], [8.092, 8.14, 8.713], [10.054, 6.63, 9.737], [9.372, 2.061, 1.39], [4.737, 3.589, 3.454], [2.369, 8.366, 1.848], [0.678, 3.313, 1.041], [6.889, 5.778, 10.271], [1.872, 7.915, 4.322], [7.762, 7.893, 0.897], [7.726, 9.109, 3.521], [10.439, 7.725, 1.878], [6.953, 10.831, 9.141], [2.644, 8.91, 7.0], [4.938, 10.047, 7.61], [8.614, 5.882, 7.048], [0.826, 3.313, 7.756], [6.994, 3.719, 1.721], [0.411, 7.134, 7.752]], "Sn": [[8.399, 2.11, 4.795], [1.48, 7.513, 6.176], [7.147, 6.329, 8.319], [3.39, 4.552, 4.814], [0.452, 2.997, 5.791], [9.011, 9.386, 5.2], [6.583, 4.623, 3.735], [0.44, 0.203, 7.613], [9.364, 5.855, 5.014], [7.45, 9.3, 10.286], [10.158, 8.449, 8.865], [3.981, 5.479, 7.895], [7.391, 1.772, 1.39], [5.659, 2.852, 6.901], [4.081, 8.647, 8.613], [9.105, 9.199, 1.908], [10.132, 3.757, 2.375], [6.728, 10.773, 7.035], [1.29, 6.858, 2.75], [3.606, 9.329, 3.076], [5.871, 7.115, 0.823]], "Zn": [[4.412, 1.927, 2.149], [2.758, 7.5, 0.078]]}}, "structure_relaxed_by_dft": {"cubic_cell_side_angstrom": 10.891, "positions_angstrom": {"Ga": [[4.256, 4.88, 1.986], [8.873, 2.509, 8.224], [1.838, 10.489, 10.634], [7.853, 4.281, 10.795], [6.355, 10.174, 2.777], [6.039, 1.484, 9.729], [10.182, 6.439, 0.594]], "In": [[5.937, 7.506, 5.308], [2.187, 4.373, 0.162], [0.712, 0.551, 3.47], [10.486, 5.18, 8.04], [2.712, 2.433, 8.426], [10.791, 1.611, 10.865], [3.615, 10.615, 5.954]], "O": [[5.286, 8.674, 2.058], [3.687, 3.369, 1.082], [8.319, 0.333, 5.761], [2.921, 4.351, 9.17], [9.366, 2.897, 6.397], [4.713, 0.165, 2.894], [2.735, 5.928, 6.288], [3.216, 9.361, 10.311], [3.16, 6.953, 9.0], [10.156, 7.698, 5.124], [4.08, 6.136, 0.537], [4.777, 2.074, 8.599], [5.395, 7.14, 7.487], [10.074, 9.582, 7.095], [7.544, 6.359, 4.413], [2.447, 10.626, 4.136], [5.143, 5.575, 5.04], [0.766, 9.784, 9.185], [0.812, 0.094, 1.265], [7.324, 1.183, 3.32], [5.895, 4.651, 7.951], [10.055, 1.218, 8.867], [7.557, 10.5, 1.214], [5.566, 1.232, 0.608], [0.285, 0.921, 5.753], [5.668, 8.306, 10.046], [10.033, 10.109, 3.511], [9.201, 4.969, 1.027], [9.464, 9.476, 10.642], [5.784, 5.905, 2.406], [7.231, 1.869, 7.673], [7.277, 8.929, 6.22], [1.216, 6.165, 0.72], [3.813, 3.646, 6.649], [9.088, 4.086, 9.166], [10.41, 2.312, 3.849], [8.646, 4.066, 3.849], [5.376, 1.006, 5.943], [2.01, 3.124, 4.592], [10.763, 5.473, 3.301], [6.802, 3.308, 5.305], [1.837, 1.376, 10.032], [0.063, 5.056, 5.9], [4.639, 9.016, 4.772], [2.378, 0.719, 7.347], [2.812, 5.524, 3.078], [7.558, 2.466, 10.289], [8.086, 8.129, 8.696], [10.025, 6.624, 9.727], [9.352, 2.045, 1.412], [4.724, 3.58, 3.451], [2.358, 8.361, 1.829], [0.655, 3.319, 1.018], [6.87, 5.774, 10.255], [1.899, 7.903, 4.306], [7.766, 7.868, 0.902], [7.72, 9.095, 3.528], [10.409, 7.721, 1.907], [6.979, 10.805, 9.123], [2.637, 8.915, 6.985], [4.937, 10.05, 7.604], [8.614, 5.879, 7.028], [0.824, 3.311, 7.76], [6.966, 3.702, 1.715], [0.419, 7.127, 7.748]], "Sn": [[8.385, 2.106, 4.789], [1.475, 7.518, 6.164], [7.143, 6.314, 8.302], [3.38, 4.55, 4.801], [0.456, 2.988, 5.794], [9.015, 9.375, 5.2], [6.575, 4.615, 3.725], [0.459, 0.197, 7.614], [9.361, 5.844, 5.003], [7.45, 9.275, 10.276], [10.148, 8.437, 8.851], [3.978, 5.478, 7.871], [7.37, 1.759, 1.388], [5.647, 2.847, 6.881], [4.079, 8.644, 8.598], [9.092, 9.208, 1.915], [10.117, 3.751, 2.374], [6.729, 10.754, 7.025], [1.28, 6.857, 2.739], [3.589, 9.302, 3.08], [5.862, 7.107, 0.825]], "Zn": [[4.387, 1.916, 2.131], [2.742, 7.488, 0.061]]}}, "run_times": ["r²SCAN response to a field in our DFT code, 4 runs (99 to 102 atoms): 28 to 37 s each on one H100."]}